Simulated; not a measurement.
{"formula": "CeNiGa", "space_group": "Pnma", "property": "orbital make-up of the electronic states", "method": {"name": "r²SCAN, with Löwdin's projections of the states", "program": "our DFT code", "known_error": "In our tests on 61 crystals, our DFT code and VASP agreed within 0.05 eV on a centre and 1 point on a share nine times in ten, but another choice of orbitals often changes a share by 10 to 60% of itself, and typically moves a centre by 0.1 eV, or by 0.3 for an early metal's d and 0.7 for a metal's p."}, "notes": ["Our DFT code projects the states on free atoms' orbitals, made orthogonal by Löwdin's method, and our own script averages over energy, so counts and shares are approximate.", "A shell's centre is the mean energy of the middle 80% of its filled states, over all its element's atoms, and its marks are the means around their 10% and 90% points. Its count includes its share of the bonds, so a formally empty shell has one too.", "Energies are from the Fermi level, and states are counted down to −12 eV, or −17 for Ce 5d, Ga 4s and Ga 4p. A shell may have gaps between its marks, so its centre is a mean and needn't be a level. Weight in a distant band can pull a mark far out, and the centre too.", "Densities of states are of both spins, and are converged to about 5%, except beside narrow peaks and in dips. Those at the Fermi level are averaged over about 0.1 eV, so beside a steep edge they take in its tail.", "The rest of the states lies in shells that aren't named, such as most elements' outer s, or in no orbital, as between the atoms. Most metals' empty p shells aren't projected on, so their neighbours' counts and shares take in part of that weight.", "The d shell of Ce is wide enough to take in part of the neighbours' states, so its weight in the filled states and at the Fermi level can be too high.", "These states are calculated without spin–orbit coupling, which would split Ce 4f.", "The remaining notes are on the crystal's structure and ground state.", "r²SCAN leaves the 4f electron of trivalent Ce at the Fermi level, which can make an insulator a metal. A partly filled 4f shell has several states in r²SCAN, and a calculation can end in one that is up to 0.1 eV per atom above the lowest.", "r²SCAN can give a metal moments that are too large, or that the real one lacks, and can choose the wrong order."], "caution": "The crystal's structure or ground state is in some doubt; see the notes after the results.", "values": {"filled_shells": {"Ce 5d": {"electrons_per_atom": 2.5, "centre_eV": -2.34, "lower_mark_eV": -6.1, "upper_mark_eV": -0.4}, "Ce 4f": {"electrons_per_atom": 1.1, "centre_eV": -0.44, "lower_mark_eV": -2.0, "upper_mark_eV": 0.0}, "Ni 3d": {"electrons_per_atom": 8.8, "centre_eV": -1.95, "lower_mark_eV": -2.8, "upper_mark_eV": -1.1}, "Ga 4s": {"electrons_per_atom": 1.2, "centre_eV": -6.52, "lower_mark_eV": -7.5, "upper_mark_eV": -3.2}, "Ga 4p": {"electrons_per_atom": 2.1, "centre_eV": -2.28, "lower_mark_eV": -4.2, "upper_mark_eV": -0.4}}, "states_at_the_fermi_level_per_eV_per_atom": 1.18, "mean_states_per_eV_per_atom_in_ranges_from_the_fermi_level": {"−1.5 to 0 eV": 0.95, "−0.3 to 0 eV": 1.36, "0 to 0.3 eV": 0.97, "0 to 1.5 eV": 2.43}, "shares_at_the_fermi_level_percent": {"Ce 4f": 57, "Ce 5d": 15, "Ni 3d": 13, "Ga 4p": 12, "Ga 4s": 1, "the rest": 3}, "states_at_the_fermi_level_per_eV_per_atom_of_its_element": {"Ce 5d": 0.52, "Ce 4f": 2.02, "Ni 3d": 0.44, "Ga 4s": 0.02, "Ga 4p": 0.42}}, "structure": {"cell": {"a": 7.372, "b": 4.495, "c": 6.641}, "sites": [["Ce", "4c", 0.0317, 0.25, 0.1734], ["Ni", "4c", 0.3367, 0.25, 0.9186], ["Ga", "4c", 0.1747, 0.25, 0.6015]], "relaxed_in": "r²SCAN", "starting_structure": "a calculated one from the Materials Project"}, "ground_state": {"method": "r²SCAN", "program": "our DFT code", "energy_above_hull_meV_per_atom": 26, "magnetic_order": "antiferromagnetic", "kind_of_order_is_decided_in_this_method": false}, "notes_on_the_results": {"notes": ["Within 1.5 eV of the Fermi level the density of states, per eV and atom and averaged over about 0.1 eV, is highest (5.15) at +1.45 eV. Within 1.5 eV of the Fermi level it is lowest (0.63) at −1.00 eV.", "The remaining notes are on the crystal's structure and ground state.", "The crystal lies 26 meV per atom above another structure of this formula, one from the Materials Project in space group P-62m.", "The magnetic order is undecided, since the lowest states are too close to rank with confidence."]}, "run_times": {"this_property": ["Our DFT code, r²SCAN single point with density of states (24 atoms, 120 k-points, 720-point k-mesh for the density of states, spin-polarised): 5.2 min on 16 vCPUs (AMD EPYC)."]}}